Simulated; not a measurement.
{"formula": "Zr3AuP", "space_group": "Cmcm", "property": "plasma frequency and Fermi velocity", "method": {"name": "r²SCAN", "program": "The DFT code and BoltzTraP2 26.3.1", "known_error": "In our tests on 28 metals, its plasma frequencies missed the measured ones by 13% in the median and were mostly too high, most of all in the magnets Fe and FeSn, at 1.7 and 2.6 times the measured."}, "notes": ["BoltzTraP2 interpolated the bands from 484 irreducible k-points. The sums over the Fermi surface are at 300 K, without spin–orbit coupling. The plasma frequency is Drude's, unscreened. All electrons are taken to have one mean free path λ, which isn't calculated. Correlations that make electrons heavier are left out."], "values": {"plasma_frequency_eV": 3.01, "rms_fermi_velocity_1e5_m_per_s": 2.94, "resistivity_times_mean_free_path_1e-16_ohm_m2": 17.3, "lowest_plasma_frequency_eV": 2.35, "highest_plasma_frequency_eV": 3.94, "resistivity_times_mean_free_path_along_best_axis_1e-16_ohm_m2": 11.1, "resistivity_times_mean_free_path_along_worst_axis_1e-16_ohm_m2": 25.5}, "structure": {"cell": {"a": 3.688, "b": 11.586, "c": 9.654}, "sites": [["Zr", "4c", 0, 0.0631, 0.25], ["Zr", "8f", 0, 0.3576, 0.0616], ["Au", "4c", 0, 0.7497, 0.25], ["P", "4a", 0, 0, 0]], "relaxed_in": "r²SCAN", "starting_structure": "a calculated one from the Open Quantum Materials Database"}, "ground_state": {"method": "r²SCAN", "program": "dft", "energy_above_hull_meV_per_atom": 57, "magnetic_order": "none"}, "notes_on_the_results": {"notes": ["The plasma frequency is 3.94 eV along a, 2.45 along b and 2.35 along c, with a root mean square of 3.01. On their own k-mesh, these sums have 0.83 states per eV and atom at the Fermi level.", "The resistivity times λ is 11.1 × 10⁻¹⁶ Ω m² along a, 22.6 along c and 25.5 along b, with a harmonic mean of 17.3."]}, "run_times": {"this_property": ["r²SCAN single point with band energies, 5 runs (10 atoms, 216 k-points): from 7 s (bands at 88 k-points) to 31 s (bands at 320 k-points) on 16 vCPUs, summing to 87 s.", "BoltzTraP2, band interpolation and Boltzmann transport, 3 runs (10 atoms, 8 bands): from 4 s (88 irreducible k-points) to 5 s (484 irreducible k-points) on 4 vCPUs (AMD EPYC), summing to 13 s.", "Together these used 24 vCPU-minutes."]}}